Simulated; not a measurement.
{"material": "amorphous La₀.₇B₀.₃O₁.₂₉N₀.₁₄ on GaN", "family": "amorphous insulators on GaN and silicon carbide", "design": {"channel": "GaN", "host": "La", "guest": "B", "share": 0.3, "nitrogen": 0.1}, "what": "one cell of amorphous La₀.₇B₀.₃O₁.₂₉N₀.₁₄", "formula": "La28B12N6O51", "method": "Quenched from the melt with the learned potential PET-MAD, which also gave the vibrations, and relaxed with its cell in r²SCAN (our DFT code). The gap with vibrations is from one snapshot, so its difference from the gap at rest is noisy. A gap is at Γ. It passes over one filled level for every 20 anions, and up to as many empty ones that are spread over fewer than ten atoms. The optical permittivity is from r²SCAN in VASP.", "check_against_measurements": {"summary": "Barriers for holes were compared with 18 photoemission values from three groups, mostly of simple oxides on GaN. A change of insulator within one group's values was 0.63 eV off, against 1.03 eV for predicting no change, but among the metal oxides alone it was hardly better than predicting no change. Barriers for electrons failed the same check (1.6 eV off, no better than no change), and oxynitrides, the interface's own dipole and the other properties are unchecked.", "properties": {"barrier for holes": {"bar": "missed, with an error in a change of 0.63 eV, where 0.5 was allowed and predicting no change gives 1.03", "least_change_taken_as_resolved": "0.65 eV"}}, "failed": {"barrier for electrons": "an error in a change of 1.63 eV, against a bar of 0.50 and 1.60 for predicting no change"}}, "known_limit": "Against 12 measured cases on GaN and SiC, ten of this method's conduction edges were within about 0.8 eV, as often high as low. MgO's was about 3 eV too low, and that of an oxide of Al and Ti 1.5 eV too high. So a change in the barrier for electrons between insulators was no better than predicting none.", "caveats": ["By our own rule, a cell is partly crystallised if its cations' strongest Bragg peak is over half a perfect crystal's. Glassy ones have 0.15 to 0.4 of it, and some lie between.", "The hybrid's gaps of these glasses can miss those of real films by about 2 eV either way. Silica's is 9.9 eV against a measured 8.9 (Afanas'ev and Stesmans, 2000), and MgO's barriers on GaN are 2.3 eV for holes and 0.1 for electrons, against a measured 1.2 and 2.8 (Supardan and colleagues, 2019)."], "quench_ps": 14.7, "partly_crystallised": false, "density_g_cm3": 5.567, "optical_permittivity_zz": 4.003, "gap_ev": {"r2scan": 3.635, "hse06": 4.652, "dielectric_dependent_pbe0": 5.395, "dielectric_dependent_pbe0_with_vibrations": 5.067}, "cations": {"B": {"anions_around": 3.0, "median_bond_angstrom": 1.405}, "La": {"anions_around": 7.143, "median_bond_angstrom": 2.527}}, "largest_force_left_ev_angstrom": 0.04, "structure_from_learned_potential": {"lattice_angstrom": [[11.352, 0.0, 0.0], [0.0, 11.352, 0.0], [0.0, 0.0, 11.352]], "sites_fractional": [["O", 0.1469, 0.3772, 0.2765], ["B", 0.9104, 0.5863, 0.1367], ["B", 0.9182, 0.1176, 0.8474], ["B", 0.1486, 0.1767, 0.1205], ["O", 0.5539, 0.0811, 0.7472], ["O", 0.7136, 0.8794, 0.7813], ["O", 0.8184, 0.6667, 0.1669], ["La", 0.651, 0.2923, 0.7773], ["O", 0.0534, 0.7041, 0.7691], ["La", 0.7235, 0.5594, 0.9417], ["O", 0.6592, 0.6585, 0.4025], ["La", 0.8504, 0.7977, 0.3429], ["B", 0.4725, 0.1155, 0.8354], ["O", 0.7828, 0.1769, 0.6391], ["O", 0.7693, 0.0709, 0.1445], ["O", 0.2775, 0.8206, 0.1989], ["O", 0.1696, 0.9644, 0.9861], ["La", 0.0069, 0.0455, 0.5463], ["O", 0.3821, 0.5405, 0.6934], ["O", 0.8265, 0.415, 0.5264], ["O", 0.1588, 0.8901, 0.6204], ["B", 0.4517, 0.8326, 0.6044], ["O", 0.3399, 0.539, 0.0626], ["La", 0.1123, 0.4309, 0.0842], ["O", 0.0661, 0.4942, 0.617], ["La", 0.4006, 0.5163, 0.4788], ["La", 0.4638, 0.3707, 0.0435], ["N", 0.3558, 0.736, 0.9635], ["O", 0.9021, 0.0125, 0.9016], ["La", 0.5004, 0.8301, 0.8504], ["O", 0.4209, 0.3652, 0.263], ["O", 0.2429, 0.6628, 0.4741], ["La", 0.2202, 0.19, 0.8741], ["N", 0.8828, 0.48, 0.0752], ["La", 0.5952, 0.0398, 0.2807], ["La", 0.7451, 0.5749, 0.6028], ["La", 0.063, 0.71, 0.5523], ["O", 0.6437, 0.8658, 0.4106], ["N", 0.4271, 0.2338, 0.8286], ["La", 0.3424, 0.9949, 0.0992], ["O", 0.5334, 0.7593, 0.6308], ["O", 0.656, 0.3382, 0.973], ["O", 0.0211, 0.6084, 0.1855], ["La", 0.775, 0.8944, 0.0211], ["La", 0.9492, 0.3332, 0.7008], ["La", 0.9496, 0.0706, 0.2455], ["La", 0.4051, 0.1669, 0.5978], ["O", 0.6031, 0.2649, 0.2291], ["O", 0.2315, 0.0559, 0.5084], ["B", 0.2932, 0.6329, 0.9965], ["O", 0.3321, 0.3312, 0.5048], ["O", 0.5925, 0.5257, 0.1248], ["O", 0.3921, 0.0495, 0.2936], ["O", 0.036, 0.2128, 0.0852], ["O", 0.1535, 0.0899, 0.2105], ["La", 0.8125, 0.2696, 0.0763], ["La", 0.2747, 0.2279, 0.3287], ["La", 0.7281, 0.5004, 0.2688], ["N", 0.3773, 0.919, 0.5948], ["O", 0.831, 0.0386, 0.4159], ["O", 0.7889, 0.448, 0.7682], ["O", 0.4407, 0.0291, 0.9152], ["O", 0.532, 0.4985, 0.841], ["B", 0.5872, 0.7575, 0.3965], ["La", 0.193, 0.5393, 0.772], ["La", 0.011, 0.4302, 0.4127], ["La", 0.1021, 0.7844, 0.1002], ["O", 0.5831, 0.399, 0.3899], ["O", 0.4712, 0.746, 0.3658], ["O", 0.8572, 0.3252, 0.2852], ["O", 0.574, 0.1285, 0.4849], ["N", 0.2568, 0.2284, 0.0797], ["O", 0.1253, 0.3711, 0.8531], ["O", 0.0128, 0.1238, 0.7653], ["O", 0.9303, 0.8874, 0.1651], ["O", 0.5474, 0.9093, 0.1325], ["La", 0.2781, 0.8647, 0.3923], ["B", 0.8086, 0.8202, 0.7349], ["B", 0.491, 0.4999, 0.7285], ["La", 0.689, 0.9974, 0.6025], ["O", 0.8782, 0.8802, 0.6505], ["O", 0.5618, 0.4574, 0.6365], ["O", 0.0376, 0.8762, 0.4029], ["O", 0.8552, 0.2175, 0.8708], ["N", 0.8346, 0.6979, 0.7651], ["O", 0.949, 0.7663, 0.9362], ["B", 0.9453, 0.7139, 0.8261], ["B", 0.5337, 0.3393, 0.2962], ["O", 0.2528, 0.0503, 0.7198], ["B", 0.2507, 0.9784, 0.6157], ["La", 0.7509, 0.2474, 0.4467], ["La", 0.4819, 0.7067, 0.1382], ["La", 0.0844, 0.9192, 0.8207], ["O", 0.6275, 0.7415, 0.9765], ["O", 0.0055, 0.24, 0.5], ["O", 0.1715, 0.6157, 0.9734], ["O", 0.9041, 0.6332, 0.445]]}, "structure_after_r2scan": {"lattice_angstrom": [[11.237, 0.038, 0.433], [0.038, 11.08, -0.25], [0.433, -0.25, 11.807]], "sites_fractional": [["O", 0.146, 0.3945, 0.2762], ["B", 0.9016, 0.5988, 0.1404], ["B", 0.9108, 0.1092, 0.8468], ["B", 0.1558, 0.1834, 0.122], ["O", 0.5513, 0.077, 0.7368], ["O", 0.7127, 0.8681, 0.7662], ["O", 0.8049, 0.6798, 0.1724], ["La", 0.6558, 0.2773, 0.7843], ["O", 0.0737, 0.7098, 0.7784], ["La", 0.7372, 0.559, 0.9484], ["O", 0.6218, 0.6303, 0.4386], ["La", 0.8733, 0.8017, 0.3414], ["B", 0.4732, 0.1092, 0.8332], ["O", 0.7955, 0.1613, 0.6323], ["O", 0.7679, 0.078, 0.1516], ["O", 0.2757, 0.8276, 0.1953], ["O", 0.1798, 0.972, 0.977], ["La", 0.9989, 0.0449, 0.543], ["O", 0.3964, 0.5421, 0.6784], ["O", 0.8359, 0.4027, 0.5461], ["O", 0.1515, 0.9015, 0.6196], ["B", 0.4425, 0.8541, 0.5997], ["O", 0.3387, 0.5324, 0.0642], ["La", 0.1113, 0.4384, 0.0963], ["O", 0.0673, 0.4924, 0.6208], ["La", 0.3964, 0.5225, 0.4651], ["La", 0.4561, 0.3569, 0.0703], ["N", 0.3589, 0.7276, 0.9662], ["O", 0.899, 0.0039, 0.9018], ["La", 0.5141, 0.8012, 0.8446], ["O", 0.4097, 0.3677, 0.2836], ["O", 0.2367, 0.6623, 0.4721], ["La", 0.2239, 0.1893, 0.8836], ["N", 0.8782, 0.4837, 0.0871], ["La", 0.5904, 0.0339, 0.2904], ["La", 0.7444, 0.5714, 0.6202], ["La", 0.0511, 0.7102, 0.568], ["O", 0.6502, 0.8417, 0.402], ["N", 0.4314, 0.2338, 0.8394], ["La", 0.3513, 0.0045, 0.101], ["O", 0.528, 0.7882, 0.6279], ["O", 0.6491, 0.3513, 0.9712], ["O", 0.0115, 0.63, 0.1814], ["La", 0.7803, 0.8912, 0.0414], ["La", 0.9561, 0.3329, 0.7084], ["La", 0.947, 0.0997, 0.2528], ["La", 0.4076, 0.1879, 0.6072], ["O", 0.5854, 0.2583, 0.2143], ["O", 0.2196, 0.074, 0.5156], ["B", 0.2977, 0.6215, 0.9945], ["O", 0.3192, 0.3364, 0.5128], ["O", 0.5864, 0.5269, 0.1436], ["O", 0.3869, 0.06, 0.2951], ["O", 0.0455, 0.221, 0.0848], ["O", 0.1538, 0.0956, 0.2046], ["La", 0.7986, 0.2713, 0.077], ["La", 0.2499, 0.2243, 0.3526], ["La", 0.7164, 0.5056, 0.2755], ["N", 0.3683, 0.9347, 0.5712], ["O", 0.8271, 0.0259, 0.4103], ["O", 0.7978, 0.4443, 0.7785], ["O", 0.4466, 0.0217, 0.9101], ["O", 0.5713, 0.5804, 0.7803], ["B", 0.5798, 0.7391, 0.4016], ["La", 0.2011, 0.5327, 0.7651], ["La", 0.0057, 0.4344, 0.4163], ["La", 0.1149, 0.7939, 0.0839], ["O", 0.5804, 0.3782, 0.3888], ["O", 0.4701, 0.7386, 0.3556], ["O", 0.8415, 0.3225, 0.288], ["O", 0.5745, 0.123, 0.4912], ["N", 0.2672, 0.2321, 0.0805], ["O", 0.1239, 0.3635, 0.836], ["O", 0.005, 0.1164, 0.7624], ["O", 0.9422, 0.8978, 0.1701], ["O", 0.5512, 0.9148, 0.1378], ["La", 0.2693, 0.8613, 0.3903], ["B", 0.8168, 0.817, 0.7221], ["B", 0.5085, 0.5097, 0.707], ["La", 0.6827, 0.9791, 0.5924], ["O", 0.8776, 0.8728, 0.63], ["O", 0.5678, 0.4121, 0.6482], ["O", 0.0496, 0.8698, 0.4117], ["O", 0.8431, 0.2103, 0.8755], ["N", 0.86, 0.6993, 0.7528], ["O", 0.9397, 0.7477, 0.9402], ["B", 0.955, 0.7124, 0.8275], ["B", 0.5239, 0.3303, 0.2979], ["O", 0.2524, 0.0623, 0.7164], ["B", 0.2455, 0.9935, 0.6086], ["La", 0.7444, 0.2476, 0.4594], ["La", 0.4776, 0.7094, 0.1372], ["La", 0.0945, 0.9263, 0.8181], ["O", 0.6354, 0.7392, 0.9816], ["O", 0.0215, 0.2167, 0.4346], ["O", 0.1786, 0.6003, 0.9675], ["O", 0.8983, 0.6304, 0.4524]]}, "run_times": ["r²SCAN and HSE06 on the channel's crystal in our DFT code (4 atoms): 11 s on 16 vCPUs (Intel Xeon).", "melt, quench and vibrations of the glass with PET-MAD, 6 runs (97 atoms): 753 to 2,177 s each on 4 vCPUs (AMD EPYC, Intel Xeon).", "r²SCAN relaxation of the glass in our DFT code, 6 runs (97 atoms): 154 to 591 s each on 16 vCPUs (AMD EPYC, Intel Xeon).", "levels of the glass in our DFT code, once with HSE06 and twice with dielectric-dependent PBE0, 6 runs (97 atoms): 219 to 763 s each on 16 vCPUs (AMD EPYC, Intel Xeon).", "melt and quench of the insulator on the channel with PET-MAD, 10 runs (281 atoms): 943 to 2,924 s each on 16 vCPUs (AMD EPYC).", "r²SCAN relaxation of the stack in our DFT code, 10 runs (371 atoms): 449 to 1,200 s each on 16 vCPUs (AMD EPYC, Intel Xeon)."]}